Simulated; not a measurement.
{"formula": "MnRh", "space_group": "Cmmm", "property": "optical response and colour of a metal", "method": {"name": "r²SCAN", "program": "dft", "known_error": "In our tests on 21 metals, its reflectance near 633 nm missed the measured one by 4 percentage points in the median, but by 19 to 28 in copper, TiN and AuAl₂, and in an earlier test by 38 in VN."}, "notes": ["The spectrum is that of independent particles, without local fields or spin–orbit coupling. The free electrons' damping isn't calculated, but taken as 0.1 eV. The transitions between bands are smeared by 0.1 eV, and their lifetimes, which would smooth peaks and dips, are left out.", "A reflectance is a flat surface's at normal incidence, and the colour is that of its mirror reflection in daylight. They and ε are means over polarisations. The film is free-standing and has that mean ε, and the sunlight is AM1.5G. The sphere is far smaller than the wavelength, and a value for a range is a mean over photon energy.", "These are the figures of the magnetic order that is given, and can change much with that order. The plasma energy and colour can be far off if the moments are false.", "The lowest plasmon is taken as the first energy at which ε₁ rises through zero with an ε₂ under 2, or under 5 if that zero is sharp. The strongest peak of energy loss can lie far higher. Over 8 eV ε₁ often grazes zero, so the plasmon can be many eV wide, and another zero could have counted. Its energy hasn't been tested against measurement.", "The remaining notes are on the crystal's structure and ground state.", "r²SCAN can give a metal moments that are too large, or that the real one lacks, and can choose the wrong order.", "r²SCAN's large moments on Mn made several metals' volumes over 5% too large in our tests."], "structure": {"cell": {"a": 3.658, "b": 11.949, "c": 3.783}, "sites": [["Mn", "2a", 0, 0, 0], ["Mn", "4j", 0, 0.1626, 0.5], ["Rh", "2c", 0.5, 0, 0.5], ["Rh", "4i", 0, 0.3349, 0]], "relaxed_in": "r²SCAN", "starting_structure": "a calculated one from the Alexandria database"}, "values": {"unscreened_plasma_energy_of_free_electrons_eV": 4.01, "least_unscreened_plasma_energy_over_polarisations_eV": 2.99, "polarisation_of_plasmon_and_onset": "along c", "lowest_plasmon_eV": 22.17, "interband_onset_eV": null, "reflectance_percent": {"450 nm": 61, "550 nm": 63, "633 nm": 63, "650 nm": 63}, "permittivity_at_633_nm": {"ε1": -1.7, "ε2": 35}, "interband_ε2": {"0.5 eV": 67, "0.75 eV": 52, "1 eV": 43, "1.25 eV": 41, "1.5 eV": 44, "2 eV": 34, "3 eV": 23, "5 eV": 6.9}, "plasmonic_quality_−ε1/ε2_at_633_nm": 0.05, "colour_CIELAB": {"L*": 83, "a*": 0, "b*": 1, "C*": 1}, "sunlight_absorbed_by_an_opaque_piece_percent": 36, "daylight_through_a_10_nm_film_percent": 13, "width_of_hyperbolic_range_eV": 0.0, "absorption_of_a_small_sphere_in_water_um2_per_um3": {"400 to 700 nm": 9.6, "700 to 1350 nm": 3.2}, "mean_interband_ε2_from_800_to_2500_nm": 47}, "ground_state": {"method": "r²SCAN", "program": "dft", "energy_above_hull_meV_per_atom": 39, "magnetic_order": "ferrimagnetic"}, "notes_on_the_results": {"notes": ["The free electrons' plasma energy is 4.01 eV (4.4 along a, 3.0 along b and 4.5 along c). The plasmon is given for light polarised along c, where the crystal conducts best. That polarisation's ε₁ first rises through zero at 0.89 eV, but with an ε₂ of 45 that is too damped to count as a plasmon. The lowest zero that is sharp, or has little loss, is the plasmon at 22.17 eV.", "For light polarised along c, the ε₂ of the transitions between bands is already over 1 at 0.3 eV, the lowest energy that is looked at, so no onset is given. A clear window, in which it stays under 1 just above the plasmon, is looked for only where the plasmon lies under 5 eV.", "At 633 nm, by axis, ε is 2.2 + 34i along a, −4.5 + 41i along b and −2.7 + 28i along c. Depending on the polarisation, it reflects 61% along a, 66% along b and 61% along c, a contrast of 6 points by the unrounded values.", "The absorption of a small sphere of it in water has no strong, clear peak between 0.5 and 5 eV, but rises to 74 μm² per μm³ by 5 eV. The sphere's plasmon needs ε₁ near −3.5 and a small ε₂.", "From 1.43 eV to 2.11 eV, ε₁ is negative for one polarisation and positive for another, and that is the widest of several such stretches. But to count as hyperbolic it has to be larger in size than ε₂ in both, and no such range is 0.05 eV wide. Within that stretch it comes nearest at 1.60 eV, where ε is 4.6 + 40i along a, 7.3 + 49i along b and −5.6 + 37i along c.", "The remaining notes are on the crystal's structure and ground state.", "The crystal lies 39 meV per atom above another structure of this formula, a measured one (COD 1522186) in space group Pm-3m."]}, "run_times": {"this_property": ["r²SCAN single point with independent-particle optics (6 atoms, 1,080 k-points, 540-point k-mesh for the optics, 108 bands, k·p interpolation between the k-points, spin-polarised): 3.5 min on 4 vCPUs (Intel Xeon)."]}}